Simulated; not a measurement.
{"formula": "CaAl2P2", "space_group": "P6_3/mmc", "property": "spin–orbit splittings at the band edges", "method": {"name": "r²SCAN with spin–orbit coupling", "program": "dft", "known_error": "In our tests on 11 semiconductors with no atom heavier than tellurium, r²SCAN's split-off energies were typically 5% under the measured ones (in Carrier and Wei, arXiv:cond-mat/0403409), while its gaps are usually too narrow, and its spin splittings have had only one test against measurement (Sakano et al., arXiv:1205.3005)."}, "notes": ["The bands, and so the gap, were made self-consistent with spin–orbit coupling, with no atom moved.", "The crystal has an inversion, which with time reversal keeps every level twofold, so no band's spins are split."], "structure": {"cell": {"a": 3.833, "c": 16.77}, "sites": [["Ca", "2a", 0, 0, 0], ["Al", "4f", "1/3", "2/3", 0.1729], ["P", "4f", "1/3", "2/3", 0.6132]], "relaxed_in": "r²SCAN", "starting_structure": "a calculated one, made by putting other elements into a structure from the Materials Project or the Crystallography Open Database and relaxing it with the learned potential PET-OMat"}, "values": {"r²SCAN_gap_without_the_coupling_eV": 0.53, "r²SCAN_gap_with_the_coupling_eV": 0.53, "valence_top_at": "Γ", "conduction_bottom_at": "M", "valence_spin_splitting_meV": 0, "valence_spin_splitting_coefficient_α_eV_Å": 0, "conduction_spin_splitting_meV": 0, "conduction_spin_splitting_coefficient_α_eV_Å": 0}, "ground_state": {"method": "r²SCAN", "program": "dft", "energy_above_hull_meV_per_atom": 25, "magnetic_order": "none"}, "notes_on_the_results": {"notes": ["Without the coupling, neither edge is a threefold level that lies clear of the other bands, so no split-off energy is given.", "The remaining notes are on the crystal's structure and ground state.", "At its size, the gap in r²SCAN is typically 20 to 40% too narrow, by our tests, and can be under half the real one."]}, "run_times": {"this_property": ["r²SCAN+SOC single point with band energies (10 atoms, 98 k-points, with a search for the band edges over many further k-points): 8 s on 16 vCPUs (AMD EPYC)."]}}